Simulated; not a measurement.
{"formula": "Hf2InN", "space_group": "R3m", "property": "relaxed structure and formation energy", "method": {"name": "r²SCAN", "program": "dft", "known_error": "On compounds other than oxides and halides in our tests, it missed measured formation enthalpies by 0.06 eV per atom and volumes by 1.6% on average. Its competing phases and elements may have used one too. Put on one zero, their energies agreed within 0.13 meV per atom in nine of ten, but about one magnetic run in fifty ended in another state."}, "notes": ["A learned potential took the relaxation's first steps, and DFT finished it. No distortion of lower symmetry was looked for, except any that an order of spins or orbitals brings, so the crystal may be unstable against one.", "The values with spin–orbit coupling rest on a further run, with no atom moved. All the others leave it out.", "The hull is built from a list of measured and predicted phases of these elements, in the same method. Most of those were relaxed by a learned potential and then loosely by DFT, which in a few left the potential's cell as it was.", "In our tests the cohesive energies of 22 transition metals missed by 0.4 eV per atom on average, and a compound carries its elements' errors in proportion.", "The states at the Fermi level are averaged over about 0.1 eV.", "A label such as Hf1 counts that element's sites, in the structure's order.", "The formation energy is relative to hcp Hf, tetragonal In and N₂ molecules."], "caution": "Some of these results are doubtful; see the notes after them.", "structure": {"cell": {"a": 3.228, "c": 22.304}, "sites": [["Hf", "3a", 0, 0, 0], ["Hf", "3a", 0, 0, 0.2207], ["In", "3a", 0, 0, 0.4433], ["N", "3a", 0, 0, 0.6116]], "relaxed_in": "r²SCAN", "before_relaxation": {"source": "a calculated one from the Alexandria database", "space_group": "R3m", "cell": {"a": 3.242, "c": 22.417}, "sites": [["Hf", "3a", 0, 0, 0], ["Hf", "3a", 0, 0, 0.2214], ["In", "3a", 0, 0, 0.4437], ["N", "3a", 0, 0, 0.6117]]}}, "values": {"formation_energy_eV_per_atom": -1.121, "energy_above_hull_meV_per_atom": 15, "cohesive_energy_eV_per_atom": 6.1, "band_gap_eV": 0.0, "states_at_fermi_level_per_eV_per_atom": 0.34, "unenhanced_sommerfeld_coefficient_mJ_per_K2_per_mol_of_atoms": 0.8, "density_g_per_cm3": 12.03, "volume_Å3_per_atom": 16.77, "magnetic_order": "none", "formation_energy_with_spin_orbit_eV_per_atom": -1.124, "band_gap_with_spin_orbit_eV": 0.0, "states_at_fermi_level_with_spin_orbit_per_eV_per_atom": 0.34, "dimensions_of_bonding": 3, "is_polar": true, "nearest_neighbours_Å": {"Hf–N": 2.23, "Hf–In": 3.08}, "neighbours": {"Hf1": "3 N at 2.23 Å, 3 In at 3.08 Å and 9 Hf (3 at 3.13 and 6 at 3.23 Å)", "Hf2": "3 N at 2.26 Å, 3 In at 3.09 Å and 9 Hf (3 at 3.13 and 6 at 3.23 Å)", "In": "6 Hf (3 at 3.08 and 3 at 3.09 Å) and 6 In at 3.23 Å [anticuboctahedron]", "N": "6 Hf (3 at 2.23 and 3 at 2.26 Å) [NHf₆ octahedron]"}, "lowest_mixture_of_other_formulas": [{"formula": "InHf4N3", "space_group": "P6_3/mmc", "share_of_atoms": 0.476, "formation_energy_eV_per_atom": -1.521, "structure_is_from": "OQMD"}, {"formula": "Hf3InN", "space_group": "Cmcm", "share_of_atoms": 0.357, "formation_energy_eV_per_atom": -0.962, "structure_is_by_analogy": true}, {"formula": "Hf2In5", "space_group": "P4/mbm", "share_of_atoms": 0.167, "formation_energy_eV_per_atom": -0.251, "structure_is_from": "the Materials Project"}], "energy_above_that_mixture_meV_per_atom": -11}, "notes_on_the_results": {"notes": ["Through its 3 N, each Hf shares edges with 3 Hf, and corners with 9 Hf (Hf–N–Hf 91 to 179°). That count leaves out In.", "The crystal lies 15 meV per atom above another structure of this formula, one built by analogy with a form of Zr₂InN, in space group P6_3/mmc. That structure has a formation energy of −1.136 eV per atom and 16.7 Å³ per atom, and is listed with 8 atoms in its primitive cell. On its own mesh of k-points, that structure's gap is zero in r²SCAN.", "No lower state came from starting with parallel spins."]}, "run_times": {"relaxation_and_ground_state": ["The learned potential PET-MAD, first guess at the structure, which DFT may not use (4 atoms): 13 s on 4 vCPUs (AMD EPYC).", "r²SCAN single point, 4 runs (4 atoms): from 7 s (578 k-points, light settings) to 16 s (578 k-points, spin-polarised, light settings) on 4 vCPUs (AMD EPYC), summing to 45 s.", "r²SCAN relaxation (4 atoms, 722 k-points, 6 steps): 18 s on 4 vCPUs (AMD EPYC).", "r²SCAN relaxation (4 atoms, 3,267 k-points, 4 steps): 13 s on 16 vCPUs (AMD EPYC).", "r²SCAN single point with band energies (4 atoms, 722 k-points, bands at 319 k-points): 23 s on 4 vCPUs (AMD EPYC).", "r²SCAN single point with density of states (4 atoms, 2,700 k-points): 23 s on 4 vCPUs (AMD EPYC).", "r²SCAN+SOC single point with density of states (4 atoms, 2,700 k-points): 28 s on 16 vCPUs (AMD EPYC).", "Together these used 19 vCPU-minutes."]}}